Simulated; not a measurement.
{"formula": "SrLaNi2", "space_group": "Amm2", "property": "relaxed structure and formation energy", "method": {"name": "r²SCAN", "program": "dft", "known_error": "On alloys and other crystals with few anions or none in our tests, it missed measured formation enthalpies by 0.05 eV per atom and volumes by 1.5% on average. Its competing phases and elements may have used any of our builds. Put on one zero, their energies agreed within 0.13 meV per atom in nine of ten, but about one magnetic run in fifty ended in another state."}, "notes": ["The hull is built from a list of measured and predicted phases of these elements, in the same method. Most of those were relaxed by a learned potential and then loosely by DFT, which in a few left the potential's cell as it was.", "In our tests the cohesive energies of 22 transition metals missed by 0.4 eV per atom on average, and a compound carries its elements' errors in proportion.", "The states at the Fermi level are averaged over about 0.1 eV.", "A label such as Ni1 counts that element's sites, in the structure's order.", "Our list of phases has no other structure of this formula, so none was compared."], "values": {"formation_energy_eV_per_atom": -0.092, "energy_above_hull_meV_per_atom": 115, "cohesive_energy_eV_per_atom": 3.85, "band_gap_eV": 0.0, "states_at_fermi_level_per_eV_per_atom": 0.87, "unenhanced_sommerfeld_coefficient_mJ_per_K2_per_mol_of_atoms": 2.05, "density_g_per_cm3": 5.68, "volume_Å3_per_atom": 25.14, "magnetic_order": "none", "dimensions_of_bonding": 3, "is_polar": true, "nearest_neighbours_Å": {"Ni–Ni": 2.4, "La–Ni": 2.78, "Sr–Ni": 3.17}, "neighbours": {"Sr": "7 Ni (4 at 3.17, 2 at 3.22 and 1 at 3.49 Å) and 6 La (2 at 3.80 and 4 at 4.03 Å)", "La": "6 Ni (2 at 2.78 and 4 at 2.98 Å) and 6 Sr (2 at 3.80 and 4 at 4.03 Å)", "Ni1": "2 Ni at 2.40 Å (119° apart), 4 La at 2.98 Å and 3 Sr (2 at 3.22 and 1 at 3.49 Å)", "Ni2": "2 Ni at 2.40 Å (119° apart), 2 La at 2.78 Å and 4 Sr at 3.17 Å"}, "lowest_mixture_of_other_formulas": [{"formula": "La7Ni16", "space_group": "I-42m", "share_of_atoms": 0.639, "formation_energy_eV_per_atom": -0.278, "structure_is_from": "the Materials Project"}, {"formula": "Sr", "share_of_atoms": 0.25}, {"formula": "LaNi", "space_group": "Cmcm", "share_of_atoms": 0.111, "formation_energy_eV_per_atom": -0.264, "structure_is_from": "the Materials Project"}], "energy_above_that_mixture_meV_per_atom": 115}, "structure": {"cell": {"a": 4.142, "b": 4.056, "c": 11.973}, "sites": [["Sr", "2a", 0, 0, 0], ["La", "2b", 0.5, 0, 0.2662], ["Ni", "2a", 0, 0, 0.7088], ["Ni", "2b", 0.5, 0, 0.6072]], "relaxed_in": "r²SCAN", "before_relaxation": {"source": "a guess, made by putting other elements into a structure that a learned potential had relaxed, and scaling its cell", "space_group": "Amm2", "cell": {"a": 4.216, "b": 4.067, "c": 10.791}, "sites": [["Sr", "2a", 0, 0, 0], ["La", "2b", 0.5, 0, 0.2797], ["Ni", "2a", 0, 0, 0.7054], ["Ni", "2b", 0.5, 0, 0.5824]]}}, "notes_on_the_results": {"notes": ["DFT reaches this structure both by itself and after a learned potential has taken the relaxation's first steps. No distortion of lower symmetry was looked for, except any that an order of spins or orbitals brings, so the crystal may be unstable against one.", "The formation energy is relative to fcc Sr (ferromagnetic in r²SCAN, unlike the real metal; the moments lower that metal by about 8 meV per Sr atom), double hcp La and ferromagnetic fcc Ni.", "No lower state came from starting with parallel or opposed spins."]}, "run_times": {"relaxation_and_ground_state": ["The learned potential PET-OMat, first guess at the structure, which DFT may not use (4 atoms): 7 s on 4 vCPUs (AMD EPYC).", "r²SCAN single point, 16 runs: from 10 s (4 atoms, 288 k-points, light settings) to 34 s (8 atoms, 144 k-points, spin-polarised, light settings) on 4 vCPUs (AMD EPYC), summing to 5.5 min.", "r²SCAN relaxation, 3 runs (4 atoms): from 9 s (160 k-points, 2 steps) to 32 s (400 k-points, 6 steps) on 4 vCPUs (AMD EPYC), summing to 61 s.", "r²SCAN relaxation (4 atoms, 2,112 k-points, 5 steps): 23 s on 16 vCPUs (AMD EPYC).", "r²SCAN single point with band energies (4 atoms, 480 k-points, bands at 358 k-points): 22 s on 4 vCPUs (AMD EPYC).", "Together these used 34 vCPU-minutes."]}}